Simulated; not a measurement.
{"formula": "ZnGa2Al3", "space_group": "P-1", "property": "plasma frequency and Fermi velocity", "method": {"name": "r²SCAN", "program": "The DFT code and BoltzTraP2 26.3.1", "known_error": "In our tests on 28 metals, its plasma frequencies missed the measured ones by 13% in the median and were mostly too high, most of all in the magnets Fe and FeSn, at 1.7 and 2.6 times the measured."}, "caution": "Some of these results are doubtful; see the notes after them.", "values": {"plasma_frequency_eV": null, "rms_fermi_velocity_1e5_m_per_s": null, "resistivity_times_mean_free_path_1e-16_ohm_m2": null}, "structure": {"cell": {"a": 4.927, "b": 6.302, "c": 13.033, "alpha": 85.12, "beta": 83.58, "gamma": 74.53}, "sites": [["Zn", "2i", 0.0366, 0.0215, 0.104], ["Zn", "2i", 0.1306, 0.0633, 0.3078], ["Ga", "2i", 0.2026, 0.108, 0.5199], ["Ga", "2i", 0.3764, 0.1915, 0.934], ["Ga", "2i", 0.4566, 0.238, 0.1428], ["Ga", "2i", 0.4532, 0.7209, 0.6486], ["Al", "2i", 0.0374, 0.5215, 0.6054], ["Al", "2i", 0.119, 0.5627, 0.8127], ["Al", "2i", 0.2008, 0.6118, 0.0208], ["Al", "2i", 0.2873, 0.656, 0.2299], ["Al", "2i", 0.291, 0.1409, 0.7277], ["Al", "2i", 0.3762, 0.6916, 0.4378]], "relaxed_in": "r²SCAN", "starting_structure": "a calculated one from the Alexandria database"}, "ground_state": {"method": "r²SCAN", "program": "dft", "energy_above_hull_meV_per_atom": 76, "magnetic_order": "none"}, "notes_on_the_results": {"notes": ["The sums over the Fermi surface are at 300 K, without spin–orbit coupling. The plasma frequency is Drude's, unscreened. All electrons are taken to have one mean free path λ, which isn't calculated. Correlations that make electrons heavier are left out. The figures below failed a check, so they are only a guide, and aren't given as values.", "The plasma frequency is 8.91 eV at 25° from the normal to the bc plane, 8.46 at 5° from [1−1−1] and 8.28 at 26° from [110], with a root mean square of 8.55. The root-mean-square velocity is 11.3 × 10⁵ m/s. On their own k-mesh, these sums have 0.35 states per eV and atom at the Fermi level.", "The resistivity times λ is 7.70 × 10⁻¹⁶ Ω m² at 23° from the normal to the bc plane, 8.30 at 11° from [011] and 8.64 at 25° from [11−1], with a harmonic mean of 8.19.", "These figures aren't settled: between the two densest k-meshes that were used, the lowest, the middle and the highest plasma frequency differ by 0.45, 0.61 and 0.49 eV, and their root mean square by 6%.", "These figures fail our check of the slopes at some points, where the interpolated ones are about 8% too shallow."]}, "run_times": {"this_property": ["r²SCAN single point with band energies, 30 runs (24 atoms, 140 k-points): from 24 s (bands at 320 k-points) to 4.7 min (bands at 1,093 k-points) on 16 vCPUs, summing to 49 min.", "BoltzTraP2, band interpolation and Boltzmann transport, 4 runs (24 atoms): from 9 s (13 bands, 122 irreducible k-points) to 57 s (14 bands, 2,185 irreducible k-points) on 4 vCPUs (AMD EPYC), summing to 1.7 min.", "BoltzTraP2, band interpolation and Boltzmann transport, 2 runs (24 atoms, 14 bands): 1.9 min (6,272 irreducible k-points) and 13 min (16,798 irreducible k-points) on 32 vCPUs (AMD EPYC).", "Together these used 21 vCPU-hours."]}}